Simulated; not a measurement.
{"formula": "HfCo5Al4", "space_group": "P4/mmm", "property": "magnetocrystalline anisotropy and orbital moments", "method": {"name": "r²SCAN with spin–orbit coupling, in the projected form, by second variation, summed by tetrahedra", "program": "dft", "known_error": "On 20 ferromagnetic metals in our tests, given their measured structures and orders, it had the measured easy direction for 16 and the anisotropy constant within a factor of two for 10, but another order can reverse its sign. r²SCAN has no unique form for spins that can tilt. On 60 random magnets with small cells, in the DFT code but with smearing, older PAW data and coarser k-meshes, the spin–orbit part in its multicollinear form, which we trust less, differed from the projected form's by a median of 21%, and had the other sign for 6. In the projected form, second variation came within 10% of self-consistent runs for 56 of the 58 of those that had both."}, "notes": ["The anisotropy is for 0 K, and includes the dipolar energy. We haven't tested the orbital moments against measurements.", "The remaining notes are on the crystal's structure and ground state.", "r²SCAN puts the magnetic metals Cr, Fe and Co too low in energy beside many of their compounds, so one that has been made can seem unstable, most of all where that element is among its competing phases.", "r²SCAN can give a metal moments that are too large, or that the real one lacks, and can choose the wrong order."], "caution": "Some of these results are doubtful; see the notes after them.", "structure": {"cell": {"a": 2.904, "c": 14.645}, "sites": [["Hf", "1a", 0, 0, 0], ["Co", "1d", 0.5, 0.5, 0.5], ["Co", "2h", 0.5, 0.5, 0.116], ["Co", "2h", 0.5, 0.5, 0.3101], ["Al", "2g", 0, 0, 0.2135], ["Al", "2g", 0, 0, 0.4045]], "relaxed_in": "r²SCAN", "starting_structure": "a calculated one from the Alexandria database"}, "values": {"anisotropy_constant_MJ_per_m3": 0.094, "anisotropy_energy_meV_per_magnetic_atom": 0.015, "easy_axis": "a", "hard_axis": "c", "direction_is_clear_of_the_k_point_error": true, "orbital_moments_μB": {"spins along a": {"Co1": 0.028, "Co2": 0.051, "Co3": 0.028}, "spins along b": {"Co1": 0.03, "Co2": 0.052, "Co3": 0.028}}}, "ground_state": {"method": "r²SCAN", "program": "dft", "energy_above_hull_meV_per_atom": 78, "magnetic_order": "antiferromagnetic"}, "notes_on_the_results": {"notes": ["In the calculated order, spins are opposed in all of the Co1–Co3 pairs at 2.78 Å and in none of the Co2–Co3 pairs at 2.84 Å. An element's sites are numbered as they come in the structure. The real crystal's pattern can be another.", "Spin–orbit coupling is added to the collinear state by second variation. In r²SCAN the spin moments within atomic spheres are Co1 ±0.74, Co2 ±1.10, Co3 ±0.77 μB.", "The easiest direction is a. Spins along b cost 0.0146 meV per magnetic atom more, and along c, the hardest, 0.0594. The barrier between the first two is K = 0.094 MJ/m³, to within about 0.008 from the k-points and how they are summed. The order has less symmetry than the crystal, and this is for the domain whose spins are reversed by the shortest step along b and kept by that along a.", "In meV per magnetic atom, the energy along b less that along a is made of +0.0074 from spin–orbit coupling in second variation with smearing, −0.0007 from removing the smearing and +0.0079 from the dipolar fields between the atoms (without a sample's shape). Half the change in each element's spin–orbit energy is Hf −0.0422, Co +0.0507, Al +0.0003. That splits what two elements cause together equally between them, and would add up to the first part if second order were exact.", "Orbital moments are means over a site's atoms, projected on orthogonalised (Löwdin) atomic orbitals, in second variation, and positive where parallel to the atom's spin.", "The elements' parts nearly cancel, so second variation may be far off a self-consistent result.", "The dipolar part is summed over the spin density of the run without spin–orbit coupling. It leaves out each atom's field on itself, taking an atom to be all the points that lie nearest to it. With touching spheres as the atoms, it would be +0.0068 meV per magnetic atom, in place of +0.0079.", "In its projected form, r²SCAN sees the spin density only along the direction that is being tested, so a tilt of the spins away from that direction has no exchange field.", "The finest k-mesh has 1,600 points. The directions' energies are summed on it by tetrahedra, which have no smearing but converge more slowly with the k-mesh. The density, the spin and orbital moments and the elements' shares have a Gaussian smearing of 0.1 eV. The PAW data and the cutoff, of 561 eV, are the defaults of the DFT code.", "The remaining notes are on the crystal's structure and ground state.", "In its magnetic order, a distortion strains the crystal by up to 1.5%, which is averaged out in the structure that is given."]}, "run_times": {"this_property": ["r²SCAN single point (20 atoms, 200 k-points, spin-polarised): 53 s on 8 vCPUs (Intel Xeon).", "NumPy and SciPy, dipolar sum over the spin density: 13 s on 8 vCPUs (Intel Xeon).", "r²SCAN single point with force-theorem magnetic anisotropy, continued from the converged state (20 atoms, 200 k-points, 1,600-point k-mesh for the non-self-consistent bands, spin-polarised): 8.5 min on 8 vCPUs (Intel Xeon).", "Together these used 77 vCPU-minutes."]}}